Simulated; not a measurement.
{"material": "NiAl on β-Ga₂O₃(010)", "family": "contacts to zinc oxide and gallium oxide", "design": {"semiconductor": "beta-Ga2O3", "face": "(010)", "contact": "NiAl"}, "name": "NiAl on β-Ga₂O₃(010)", "semiconductor": "beta-Ga2O3", "semiconductor_face": "(010)", "contact": "NiAl", "contact_structure": "CsCl type", "contact_space_group": "Pm-3m", "spin": "none, so any magnetic order is left out", "terminating_element": null, "segregated_element": null, "method": "Periodic cells of alternating semiconductor and contact, each with two interfaces and its own orientation of the contact, which takes the strain. The learned potential PET-MAD chose each cell's endings and arrangement. The DFT code then relaxed all but the semiconductor's middle in r²SCAN (PAW, 480 eV). A barrier joins r²SCAN's Fermi level to the bulk's HSE06 band edges through the electrostatic potential in that middle. It and the interface energy are means of the cell's two interfaces. The interface energy is against the bulk semiconductor and the strained contact, whose strain energy is the learned potential's, at the chemical potentials given, which are in the middle of any range that is left free, and against the pure element for any added atoms. That with no reservoir has each cell at the potentials that favour it least, of those that the two crystals allow. A relaxation has settled once its forces are under 0.12 eV/Å and the next step promises under 0.03 eV, or once they are under 0.35 eV/Å and two steps have gained under 0.03 eV.", "check_against_measurements": {"summary": "This method failed its comparison with measurements on such contacts. Against published electron barriers of 28 contacts on ZnO and β-Ga₂O₃, it was 0.57 eV off (root mean square), and 0.28 eV too low on average. The difference between two contacts was 0.75 eV off, which is worse than the 0.25 eV of predicting none, as it makes barriers vary with the metal far more than measured ones do. Compounds and interface energies are unchecked. That comparison came before the search was made to favour stoichiometric faces, and a rerun of most of its cases was still worse than predicting none. The calculated gaps of ZnO and β-Ga₂O₃ are only 2.50 and 4.19 eV, against a measured 3.35 (as quoted in Allen's thesis, University of Canterbury, 2008) and 4.88 (as quoted by Mock et al., Physical Review B 96, 245205, 2017), so hole barriers are probably too low. So these values are this method's, and aren't known to be a real contact's.", "properties": {}}, "notes": ["every interface is clean and at 0 K; the search lets the outer 3 to 4 Å of each crystal mix, which for a reactive metal can take up most or all of the contact, as that may be only 11 Å thick", "the search is short and can miss the lowest arrangement, and the barriers have no image lowering or band bending", "the k-mesh is shifted to leave out the zone's centre, so states at a band's very edge aren't sampled; a negative barrier means that the Fermi level lies in the band, and its size is rough", "in choosing the cells, any more or less O than a stoichiometric face has was priced at whichever end of the semiconductor's range of chemical potentials favours it least"], "caution": "Some of these results are doubtful; see the notes after them.", "electron_barrier_eV": 0.34, "hole_barrier_eV": 3.84, "hse06_band_gap_eV": 4.19, "interface_energy_J_per_m2": 0.21, "interface_energy_with_no_reservoir_J_per_m2": 1.29, "values_are": "means over the cells", "cells_without_a_result": 0, "barrier_standard_error_eV": 0.21, "barrier_standard_error_is": "from the difference between a cell's two interfaces", "chemical_potentials_against_the_elements_eV": {"Ga": -2.61, "O": -1.74, "Ni": -0.68, "Al": -0.68}, "cells": [{"contact_face": "(110)", "contact_strains_percent": [1.4, -2.0], "area_angstrom2": 69.1, "formula": "Al43Ga60Ni40O92", "electron_barrier_eV": 0.34, "hole_barrier_eV": 3.84, "interface_energy_J_per_m2": 0.36, "rough_electron_barriers_at_the_semiconductors_upper_and_lower_faces_from_the_field_in_its_middle_eV": [0.0, 0.68], "k_mesh": [6, 2, 1], "largest_force_eV_per_angstrom": 0.087, "relaxation_settled": true, "thickest_mixed_layer_angstrom": 0.4, "contact_atoms": 83, "contact_atoms_over_3.6_angstrom_from_the_semiconductors": 54, "structure_from_the_learned_potential": {"lattice_angstrom": [[5.808, 0.0, 0.0], [2.884, 11.902, 0.0], [-2.807, -3.951, 37.402]], "species": ["Al", "Al", "Al", "Al", "Ni", "Al", "Ni", "Ni", "Ni", "Al", "Ni", "Ni", "Ni", "Ni", "Ni", "Ni", "O", "Al", "Al", "Al", "Al", "Al", "Al", "O", "O", "O", "O", "Ga", "Ga", "Ga", "O", "O", "O", "Ga", "O", "Ga", "Ga", "Ga", "O", "O", "Ga", "O", "O", "O", "O", "O", "O", "O", "O", "Ga", "Ga", "O", "Ga", "Ga", "Ga", "Ga", "Ga", "Ga", "O", "O", "O", "O", "O", "O", "Ga", "Ga", "Ga", "Ga", "O", "O", "O", "O", "O", "O", "Ga", "Ga", "Ga", "Ga", "O", "O", "O", "O", "O", "O", "Ga", "Ga", "Ga", "Ga", "O", "O", "O", "O", "O", "O", "Ga", "Ga", "Ga", "Ga", "O", "O", "O", "O", "O", "O", "Ga", "Ga", "Ga", "Ga", "O", "O", "O", "O", "O", "O", "Ga", "Ga", "Ga", "Ga", "O", "O", "O", "O", "O", "O", "Ga", "Ga", "Ga", "Ga", "O", "O", "O", "O", "O", "O", "Ga", "Ga", "Ga", "Ga", "O", "O", "O", "O", "O", "O", "Ga", "Ga", "O", "Ga", "O", "O", "Ga", "O", "O", "O", "O", "O", "O", "Ga", "Ga", "O", "Ga", "Ga", "O", "O", "Al", "O", "O", "O", "O", "O", "O", "Ga", "Ga", "Ga", "Ga", "Al", "Al", "Al", "Al", "Al", "Al", "Ni", "Ni", "Ni", "Ni", "Ni", "Ni", "Ni", "Ni", "Ni", "Ni", "Ni", "Ni", "Al", "Al", "Al", "Al", "Al", "Al", "Ni", "Al", "Ni", "Al", "Ni", "Al", "Ni", "Al", "Ni", "Al", "Ni", "Al", "Ni", "Al", "Ni", "Al", "Ni", "Al", "Ni", "Al", "Ni", "Al", "Ni", "Al", "Ni", "Al", "Ni", "Al", "Ni", "Al", "Ni", "Al", "Ni", "Al", "Ni", "Al"], "cartesian_positions_angstrom": [[7.126, 9.896, -14.767], [7.142, 5.966, -14.748], [4.234, 5.942, -14.753], [4.235, 9.911, -14.634], [5.72, 3.981, -14.735], [1.324, 1.957, -14.441], [8.567, 11.872, -14.646], [5.684, 11.884, -14.642], [2.755, 4.009, -14.66], [4.243, 2.017, -14.517], [2.785, 7.944, -14.606], [5.678, 7.902, -14.546], [5.672, 5.803, -12.888], [5.83, 10.02, -12.852], [2.807, 5.908, -12.871], [2.634, 9.997, -12.846], [4.209, 2.07, -12.665], [1.374, 3.882, -12.573], [1.34, -0.014, -12.518], [4.244, 0.266, -12.457], [7.077, 7.869, -12.436], [4.295, 8.042, -12.414], [4.151, 3.852, -12.375], [1.296, 1.945, -12.45], [1.434, 0.089, -10.717], [4.301, 0.115, -10.693], [1.445, 3.814, -10.703], [5.758, 5.118, -10.694], [2.848, 6.709, -10.676], [7.342, 10.009, -10.636], [4.327, 7.911, -10.594], [4.266, 3.921, -10.566], [7.133, 7.922, -10.555], [1.318, 1.943, -10.413], [5.9, 9.862, -9.249], [4.33, 10.854, -9.231], [4.327, 1.063, -9.146], [5.665, 7.872, -9.161], [2.708, 10.022, -9.147], [2.759, 2.079, -9.127], [3.063, 4.019, -9.057], [5.812, 5.938, -9.084], [2.834, 5.897, -9.058], [5.902, 1.976, -9.024], [4.38, 11.849, -7.659], [4.274, 0.048, -7.616], [4.487, 7.946, -7.624], [7.107, 8.051, -7.641], [1.59, 3.859, -7.608], [2.88, 7.063, -7.607], [5.824, 4.855, -7.588], [4.229, 3.945, -7.554], [7.338, 10.025, -7.583], [1.343, 1.873, -7.515], [4.345, 10.837, -6.096], [4.333, 1.066, -6.073], [2.985, 4.08, -6.052], [5.698, 7.842, -6.078], [2.736, 9.954, -6.091], [5.937, 1.953, -6.057], [5.926, 9.845, -6.109], [2.752, 2.054, -6.085], [2.85, 6.011, -6.098], [5.854, 5.909, -6.089], [5.802, 4.873, -4.557], [2.89, 7.029, -4.557], [7.328, 10.013, -4.557], [1.364, 1.888, -4.557], [4.192, 3.996, -4.557], [4.5, 7.906, -4.557], [1.58, 3.888, -4.557], [7.111, 8.013, -4.557], [4.309, 0.045, -4.557], [4.382, 11.857, -4.557], [4.339, 10.824, -3.038], [4.352, 1.078, -3.038], [2.982, 4.062, -3.038], [5.709, 7.839, -3.038], [2.729, 9.947, -3.038], [5.962, 1.955, -3.038], [5.926, 9.839, -3.038], [2.766, 2.062, -3.038], [2.847, 5.996, -3.038], [5.844, 5.906, -3.038], [5.802, 4.873, -1.519], [2.89, 7.029, -1.519], [7.328, 10.013, -1.519], [1.364, 1.888, -1.519], [4.192, 3.996, -1.519], [4.5, 7.906, -1.519], [1.58, 3.888, -1.519], [7.111, 8.013, -1.519], [4.309, 0.045, -1.519], [4.382, 11.857, -1.519], [4.339, 10.824, 0.0], [4.352, 1.078, 0.0], [2.982, 4.062, 0.0], [5.709, 7.839, 0.0], [2.729, 9.947, 0.0], [5.962, 1.955, 0.0], [5.926, 9.839, 0.0], [2.766, 2.062, 0.0], [2.847, 5.996, 0.0], [5.844, 5.906, 0.0], [5.802, 4.873, 1.519], [2.89, 7.029, 1.519], [7.328, 10.013, 1.519], [1.364, 1.888, 1.519], [4.192, 3.996, 1.519], [4.5, 7.906, 1.519], [1.58, 3.888, 1.519], [7.111, 8.013, 1.519], [4.309, 0.045, 1.519], [4.382, 11.857, 1.519], [4.339, 10.824, 3.038], [4.352, 1.078, 3.038], [2.982, 4.062, 3.038], [5.709, 7.839, 3.038], [2.729, 9.947, 3.038], [5.962, 1.955, 3.038], [5.926, 9.839, 3.038], [2.766, 2.062, 3.038], [2.847, 5.996, 3.038], [5.844, 5.906, 3.038], [5.802, 4.873, 4.557], [2.89, 7.029, 4.557], [7.328, 10.013, 4.557], [1.364, 1.888, 4.557], [4.192, 3.996, 4.557], [4.5, 7.906, 4.557], [1.58, 3.888, 4.557], [7.111, 8.013, 4.557], [4.309, 0.045, 4.557], [4.382, 11.857, 4.557], [4.386, 10.875, 6.129], [4.331, 1.056, 6.124], [2.988, 4.081, 6.048], [5.678, 7.822, 6.029], [2.795, 9.958, 6.072], [5.942, 1.909, 6.079], [5.947, 9.831, 6.126], [2.76, 2.038, 6.069], [2.85, 6.01, 6.084], [5.849, 5.924, 6.075], [7.406, 9.88, 7.501], [1.353, 2.045, 7.536], [1.558, 3.952, 7.55], [5.769, 4.871, 7.576], [4.183, 3.991, 7.564], [4.508, 7.933, 7.586], [2.949, 6.958, 7.637], [7.177, 8.012, 7.658], [7.168, 11.797, 7.713], [4.358, 11.88, 7.733], [5.794, 1.888, 8.916], [2.686, 2.047, 8.941], [5.807, 5.981, 9.045], [5.766, 0.048, 9.061], [5.755, 7.846, 9.057], [2.896, 5.844, 9.101], [3.022, 3.893, 9.127], [2.901, 0.244, 9.141], [2.755, 10.006, 9.214], [5.801, 9.826, 9.36], [4.23, 9.847, 10.388], [4.328, 11.726, 10.398], [4.303, 0.051, 10.414], [4.305, 8.014, 10.494], [4.42, 3.875, 10.542], [1.422, 3.965, 10.567], [7.149, 7.863, 10.559], [5.914, 2.498, 10.623], [2.869, 6.671, 10.711], [5.796, 5.336, 10.726], [7.225, 9.858, 10.735], [1.424, 0.076, 12.301], [4.334, 0.17, 12.309], [4.27, 3.943, 12.462], [1.508, 4.012, 12.487], [4.37, 7.968, 12.504], [7.152, 7.881, 12.536], [2.857, 9.972, 12.723], [5.773, 9.984, 12.79], [5.828, 1.999, 12.844], [2.909, 6.0, 12.902], [5.739, 5.92, 12.917], [2.84, 1.991, 12.926], [2.883, 0.001, 14.613], [5.784, 0.02, 14.579], [2.867, 7.98, 14.659], [5.766, 7.957, 14.647], [2.881, 4.008, 14.646], [5.78, 3.975, 14.67], [4.303, 9.947, 14.686], [7.23, 9.943, 14.702], [4.339, 1.998, 14.725], [7.23, 5.979, 14.776], [1.421, 1.998, 14.763], [4.322, 5.981, 14.806], [5.778, 2.009, 16.709], [4.336, 0.009, 16.671], [2.887, 2.002, 16.686], [1.428, 0.008, 16.672], [2.869, 5.966, 16.75], [1.425, 3.987, 16.714], [2.867, 9.936, 16.715], [7.223, 7.964, 16.716], [5.78, 5.967, 16.751], [4.327, 3.987, 16.716], [5.766, 9.937, 16.706], [4.319, 7.965, 16.719], [5.782, 3.986, 18.736], [4.329, 1.994, 18.695], [2.874, 3.984, 18.736], [1.429, 1.994, 18.694], [2.868, 7.967, 18.746], [7.227, 5.976, 18.734], [5.789, 0.004, 18.698], [7.222, 9.935, 18.763], [5.772, 7.971, 18.752], [4.324, 5.975, 18.742], [2.88, -0.0, 18.701], [4.315, 9.936, 18.767], [5.796, 5.953, 20.731], [4.324, 3.98, 20.733], [2.852, 5.956, 20.729], [1.428, 3.983, 20.75], [2.856, 9.936, 20.894], [7.225, 7.951, 20.769], [5.784, 2.01, 20.681], [4.341, 0.012, 20.71], [5.776, 9.929, 20.87], [4.317, 7.956, 20.753], [2.88, 2.004, 20.672], [1.424, 0.011, 20.724]]}, "structure_relaxed_in_r2scan": {"lattice_angstrom": [[5.808, 0.0, 0.0], [2.884, 11.902, 0.0], [-2.829, -3.953, 37.311]], "species": ["Al", "Al", "Al", "Al", "Ni", "Al", "Ni", "Ni", "Ni", "Al", "Ni", "Ni", "Ni", "Ni", "Ni", "Ni", "O", "Al", "Al", "Al", "Al", "Al", "Al", "O", "O", "O", "O", "Ga", "Ga", "Ga", "O", "O", "O", "Ga", "O", "Ga", "Ga", "Ga", "O", "O", "Ga", "O", "O", "O", "O", "O", "O", "O", "O", "Ga", "Ga", "O", "Ga", "Ga", "Ga", "Ga", "Ga", "Ga", "O", "O", "O", "O", "O", "O", "Ga", "Ga", "Ga", "Ga", "O", "O", "O", "O", "O", "O", "Ga", "Ga", "Ga", "Ga", "O", "O", "O", "O", "O", "O", "Ga", "Ga", "Ga", "Ga", "O", "O", "O", "O", "O", "O", "Ga", "Ga", "Ga", "Ga", "O", "O", "O", "O", "O", "O", "Ga", "Ga", "Ga", "Ga", "O", "O", "O", "O", "O", "O", "Ga", "Ga", "Ga", "Ga", "O", "O", "O", "O", "O", "O", "Ga", "Ga", "Ga", "Ga", "O", "O", "O", "O", "O", "O", "Ga", "Ga", "Ga", "Ga", "O", "O", "O", "O", "O", "O", "Ga", "Ga", "O", "Ga", "O", "O", "Ga", "O", "O", "O", "O", "O", "O", "Ga", "Ga", "O", "Ga", "Ga", "O", "O", "Al", "O", "O", "O", "O", "O", "O", "Ga", "Ga", "Ga", "Ga", "Al", "Al", "Al", "Al", "Al", "Al", "Ni", "Ni", "Ni", "Ni", "Ni", "Ni", "Ni", "Ni", "Ni", "Ni", "Ni", "Ni", "Al", "Al", "Al", "Al", "Al", "Al", "Ni", "Al", "Ni", "Al", "Ni", "Al", "Ni", "Al", "Ni", "Al", "Ni", "Al", "Ni", "Al", "Ni", "Al", "Ni", "Al", "Ni", "Al", "Ni", "Al", "Ni", "Al", "Ni", "Al", "Ni", "Al", "Ni", "Al", "Ni", "Al", "Ni", "Al", "Ni", "Al"], "cartesian_positions_angstrom": [[7.153, 9.892, -14.738], [7.162, 5.983, -14.713], [4.263, 5.957, -14.722], [4.26, 9.905, -14.59], [5.756, 3.999, -14.702], [1.352, 1.966, -14.428], [8.585, 11.871, -14.62], [5.717, 11.877, -14.615], [2.775, 4.026, -14.625], [4.267, 2.027, -14.502], [2.8, 7.948, -14.56], [5.709, 7.911, -14.506], [5.694, 5.819, -12.857], [5.871, 10.02, -12.805], [2.834, 5.921, -12.845], [2.658, 9.989, -12.808], [4.253, 2.073, -12.654], [1.406, 3.905, -12.55], [1.368, -0.023, -12.518], [4.273, 0.265, -12.463], [7.093, 7.883, -12.418], [4.322, 8.071, -12.385], [4.187, 3.862, -12.388], [1.33, 1.959, -12.438], [1.437, 0.091, -10.708], [4.299, 0.132, -10.69], [1.468, 3.824, -10.667], [5.768, 5.137, -10.682], [2.852, 6.703, -10.668], [7.332, 10.013, -10.632], [4.317, 7.915, -10.56], [4.293, 3.907, -10.564], [7.134, 7.91, -10.533], [1.32, 1.946, -10.422], [5.905, 9.866, -9.194], [4.327, 10.854, -9.236], [4.329, 1.073, -9.152], [5.662, 7.873, -9.168], [2.703, 10.028, -9.132], [2.751, 2.075, -9.101], [3.062, 4.013, -9.09], [5.807, 5.944, -9.057], [2.836, 5.885, -9.04], [5.911, 1.971, -9.017], [4.377, 11.852, -7.653], [4.274, 0.054, -7.615], [4.485, 7.936, -7.607], [7.107, 8.044, -7.607], [1.586, 3.862, -7.575], [2.878, 7.051, -7.607], [5.816, 4.853, -7.586], [4.219, 3.946, -7.554], [7.328, 10.026, -7.595], [1.345, 1.876, -7.523], [4.341, 10.839, -6.106], [4.335, 1.064, -6.082], [2.981, 4.074, -6.07], [5.701, 7.844, -6.094], [2.726, 9.972, -6.081], [5.943, 1.939, -6.046], [5.924, 9.85, -6.086], [2.752, 2.049, -6.064], [2.849, 6.006, -6.084], [5.846, 5.908, -6.077], [5.802, 4.873, -4.557], [2.89, 7.029, -4.557], [7.328, 10.013, -4.557], [1.364, 1.888, -4.557], [4.192, 3.996, -4.557], [4.5, 7.906, -4.557], [1.58, 3.888, -4.557], [7.111, 8.013, -4.557], [4.309, 0.045, -4.557], [4.382, 11.857, -4.557], [4.339, 10.824, -3.038], [4.352, 1.078, -3.038], [2.982, 4.062, -3.038], [5.709, 7.839, -3.038], [2.729, 9.947, -3.038], [5.962, 1.955, -3.038], [5.926, 9.839, -3.038], [2.766, 2.062, -3.038], [2.847, 5.996, -3.038], [5.844, 5.906, -3.038], [5.802, 4.873, -1.519], [2.89, 7.029, -1.519], [7.328, 10.013, -1.519], [1.364, 1.888, -1.519], [4.192, 3.996, -1.519], [4.5, 7.906, -1.519], [1.58, 3.888, -1.519], [7.111, 8.013, -1.519], [4.309, 0.045, -1.519], [4.382, 11.857, -1.519], [4.339, 10.824, 0.0], [4.352, 1.078, 0.0], [2.982, 4.062, 0.0], [5.709, 7.839, 0.0], [2.729, 9.947, 0.0], [5.962, 1.955, 0.0], [5.926, 9.839, 0.0], [2.766, 2.062, 0.0], [2.847, 5.996, 0.0], [5.844, 5.906, 0.0], [5.802, 4.873, 1.519], [2.89, 7.029, 1.519], [7.328, 10.013, 1.519], [1.364, 1.888, 1.519], [4.192, 3.996, 1.519], [4.5, 7.906, 1.519], [1.58, 3.888, 1.519], [7.111, 8.013, 1.519], [4.309, 0.045, 1.519], [4.382, 11.857, 1.519], [4.339, 10.824, 3.038], [4.352, 1.078, 3.038], [2.982, 4.062, 3.038], [5.709, 7.839, 3.038], [2.729, 9.947, 3.038], [5.962, 1.955, 3.038], [5.926, 9.839, 3.038], [2.766, 2.062, 3.038], [2.847, 5.996, 3.038], [5.844, 5.906, 3.038], [5.802, 4.873, 4.557], [2.89, 7.029, 4.557], [7.328, 10.013, 4.557], [1.364, 1.888, 4.557], [4.192, 3.996, 4.557], [4.5, 7.906, 4.557], [1.58, 3.888, 4.557], [7.111, 8.013, 4.557], [4.309, 0.045, 4.557], [4.382, 11.857, 4.557], [4.381, 10.873, 6.14], [4.328, 1.049, 6.14], [2.985, 4.077, 6.064], [5.681, 7.828, 6.046], [2.783, 9.968, 6.062], [5.938, 1.902, 6.059], [5.948, 9.838, 6.109], [2.759, 2.038, 6.042], [2.85, 6.008, 6.071], [5.84, 5.926, 6.062], [7.408, 9.882, 7.521], [1.347, 2.043, 7.532], [1.549, 3.949, 7.514], [5.765, 4.878, 7.576], [4.18, 3.994, 7.556], [4.504, 7.923, 7.573], [2.943, 6.952, 7.635], [7.166, 8.004, 7.619], [7.164, 11.804, 7.698], [4.357, 11.893, 7.712], [5.805, 1.89, 8.906], [2.705, 2.047, 8.893], [5.804, 5.978, 9.034], [5.763, 0.052, 9.076], [5.753, 7.844, 9.065], [2.895, 5.838, 9.082], [3.026, 3.887, 9.151], [2.899, 0.245, 9.146], [2.754, 10.014, 9.176], [5.809, 9.828, 9.31], [4.231, 9.844, 10.378], [4.332, 11.721, 10.383], [4.303, 0.057, 10.408], [4.312, 8.013, 10.46], [4.432, 3.882, 10.525], [1.439, 3.966, 10.535], [7.159, 7.859, 10.527], [5.915, 2.504, 10.624], [2.876, 6.661, 10.706], [5.814, 5.346, 10.732], [7.218, 9.857, 10.742], [1.422, 0.049, 12.314], [4.348, 0.154, 12.33], [4.28, 3.934, 12.467], [1.521, 4.009, 12.483], [4.379, 7.971, 12.493], [7.155, 7.874, 12.53], [2.859, 9.957, 12.682], [5.79, 9.979, 12.74], [5.852, 1.999, 12.82], [2.927, 5.995, 12.876], [5.74, 5.913, 12.902], [2.837, 1.99, 12.887], [2.886, 0.0, 14.556], [5.794, 0.008, 14.536], [2.875, 7.986, 14.592], [5.77, 7.96, 14.594], [2.887, 4.004, 14.615], [5.787, 3.979, 14.637], [4.313, 9.94, 14.642], [7.233, 9.939, 14.654], [4.353, 1.998, 14.683], [7.241, 5.98, 14.738], [1.422, 2.002, 14.736], [4.326, 5.982, 14.777], [5.777, 2.008, 16.655], [4.343, 0.01, 16.622], [2.897, 2.001, 16.617], [1.433, 0.013, 16.629], [2.872, 5.963, 16.704], [1.428, 3.981, 16.687], [2.873, 9.938, 16.646], [7.229, 7.964, 16.662], [5.79, 5.963, 16.692], [4.336, 3.985, 16.689], [5.769, 9.936, 16.642], [4.322, 7.962, 16.668], [5.787, 3.986, 18.731], [4.334, 1.998, 18.648], [2.878, 3.982, 18.718], [1.434, 1.997, 18.647], [2.874, 7.965, 18.679], [7.231, 5.973, 18.687], [5.793, 0.01, 18.641], [7.228, 9.936, 18.706], [5.777, 7.972, 18.685], [4.329, 5.972, 18.697], [2.882, 0.003, 18.636], [4.317, 9.938, 18.712], [5.811, 5.967, 20.703], [4.325, 3.989, 20.692], [2.842, 5.974, 20.701], [1.434, 3.982, 20.71], [2.857, 9.935, 20.857], [7.228, 7.966, 20.704], [5.782, 2.004, 20.657], [4.348, 0.005, 20.644], [5.782, 9.933, 20.831], [4.321, 7.963, 20.679], [2.889, 1.995, 20.639], [1.429, 0.003, 20.662]]}}, {"contact_face": "(100)", "contact_strains_percent": [3.9, 1.4], "area_angstrom2": 69.1, "formula": "Al41Ga62Ni32O97", "electron_barrier_eV": 0.34, "hole_barrier_eV": 3.85, "interface_energy_J_per_m2": 0.06, "rough_electron_barriers_at_the_semiconductors_upper_and_lower_faces_from_the_field_in_its_middle_eV": [0.09, 0.59], "k_mesh": [6, 2, 1], "largest_force_eV_per_angstrom": 0.09, "relaxation_settled": true, "thickest_mixed_layer_angstrom": 1.5, "contact_atoms": 73, "contact_atoms_over_3.6_angstrom_from_the_semiconductors": 42, "structure_from_the_learned_potential": {"lattice_angstrom": [[5.808, 0.0, 0.0], [2.884, 11.902, 0.0], [-0.979, 4.032, 37.913]], "species": ["Al", "Al", "Al", "Al", "Al", "Al", "Al", "Al", "Ni", "Ni", "Ni", "Ni", "Ni", "Ni", "Ni", "Ni", "Al", "Al", "Al", "Al", "Al", "Al", "Al", "O", "O", "O", "O", "O", "Ga", "O", "O", "Ga", "Al", "O", "Ga", "Ga", "O", "O", "Ga", "O", "O", "O", "Ga", "O", "Ga", "O", "O", "O", "O", "Ga", "Ga", "O", "Ga", "Ga", "Ga", "Ga", "Ga", "O", "O", "O", "O", "O", "O", "Ga", "Ga", "Ga", "Ga", "O", "O", "O", "O", "O", "O", "Ga", "Ga", "Ga", "Ga", "O", "O", "O", "O", "O", "O", "Ga", "Ga", "Ga", "Ga", "O", "O", "O", "O", "O", "O", "Ga", "Ga", "Ga", "Ga", "O", "O", "O", "O", "O", "O", "Ga", "Ga", "Ga", "Ga", "O", "O", "O", "O", "O", "O", "Ga", "Ga", "Ga", "Ga", "O", "O", "O", "O", "O", "O", "Ga", "Ga", "Ga", "Ga", "O", "O", "O", "O", "O", "O", "Ga", "Ga", "Ga", "Ga", "O", "O", "O", "O", "O", "O", "Ga", "Ga", "O", "Ga", "O", "O", "Ga", "O", "O", "O", "Ga", "O", "O", "Ga", "O", "O", "O", "Ga", "Ga", "O", "O", "Ga", "Ga", "O", "O", "Ga", "O", "O", "Ga", "O", "Al", "Ga", "O", "O", "O", "O", "Ga", "O", "Ga", "Ga", "O", "Al", "Al", "Al", "Al", "Al", "Al", "Al", "Al", "Ni", "Ni", "Ni", "Ni", "Ni", "Ni", "Ni", "Ni", "Al", "Al", "Al", "Al", "Al", "Al", "Al", "Al", "Ni", "Ni", "Ni", "Ni", "Ni", "Ni", "Ni", "Ni", "Al", "Al", "Al", "Al", "Al", "Al", "Al", "Al", "Ni", "Ni", "Ni", "Ni", "Ni", "Ni", "Ni", "Ni"], "cartesian_positions_angstrom": [[4.136, 9.61, -15.37], [4.145, 6.451, -15.314], [4.194, 3.406, -15.314], [4.15, 0.576, -15.314], [1.262, 0.624, -15.293], [7.004, 9.524, -15.234], [1.222, 3.434, -15.215], [7.01, 6.515, -15.152], [2.816, 8.095, -14.198], [2.789, 4.79, -14.063], [2.732, 11.112, -14.017], [5.552, 11.045, -13.983], [5.561, 4.887, -13.927], [5.391, 8.128, -13.92], [2.8, 1.959, -13.766], [5.545, 1.968, -13.739], [3.904, 6.541, -12.625], [4.185, 0.405, -12.449], [4.172, 3.573, -12.378], [1.317, 0.367, -12.366], [4.045, 9.595, -12.339], [7.011, 7.967, -12.135], [1.369, 4.88, -12.119], [2.119, 6.478, -11.871], [2.386, 9.29, -11.728], [4.408, 10.911, -11.077], [7.123, 11.775, -10.714], [6.173, 8.426, -10.647], [1.137, 2.153, -10.646], [1.455, 3.969, -10.634], [4.174, 3.913, -10.624], [4.537, 5.803, -10.406], [7.218, 9.98, -10.312], [2.652, 2.001, -9.216], [4.235, 1.029, -9.188], [4.301, 10.757, -9.191], [3.046, 5.924, -9.174], [5.861, 1.854, -9.142], [2.848, 4.006, -9.135], [5.856, 6.005, -9.096], [2.681, 9.92, -9.046], [5.963, 9.985, -8.89], [5.869, 7.882, -8.879], [4.327, 11.834, -7.676], [2.958, 6.97, -7.674], [4.292, 0.102, -7.595], [4.153, 3.914, -7.631], [1.518, 3.844, -7.664], [4.508, 7.98, -7.584], [5.745, 4.828, -7.655], [1.299, 1.852, -7.6], [7.208, 8.014, -7.554], [7.347, 10.091, -7.463], [4.368, 10.847, -6.091], [4.332, 1.117, -6.057], [2.983, 4.062, -6.069], [5.721, 7.808, -6.015], [2.766, 9.955, -6.043], [5.949, 1.969, -6.079], [5.94, 9.836, -6.053], [2.73, 2.062, -6.103], [2.862, 5.996, -6.107], [5.832, 5.877, -6.12], [5.802, 4.873, -4.557], [2.89, 7.029, -4.557], [7.328, 10.013, -4.557], [1.364, 1.888, -4.557], [4.192, 3.996, -4.557], [4.5, 7.906, -4.557], [1.58, 3.888, -4.557], [7.111, 8.013, -4.557], [4.309, 0.045, -4.557], [4.382, 11.857, -4.557], [4.339, 10.824, -3.038], [4.352, 1.078, -3.038], [2.982, 4.062, -3.038], [5.709, 7.839, -3.038], [2.729, 9.947, -3.038], [5.962, 1.955, -3.038], [5.926, 9.839, -3.038], [2.766, 2.062, -3.038], [2.847, 5.996, -3.038], [5.844, 5.906, -3.038], [5.802, 4.873, -1.519], [2.89, 7.029, -1.519], [7.328, 10.013, -1.519], [1.364, 1.888, -1.519], [4.192, 3.996, -1.519], [4.5, 7.906, -1.519], [1.58, 3.888, -1.519], [7.111, 8.013, -1.519], [4.309, 0.045, -1.519], [4.382, 11.857, -1.519], [4.339, 10.824, 0.0], [4.352, 1.078, 0.0], [2.982, 4.062, 0.0], [5.709, 7.839, 0.0], [2.729, 9.947, 0.0], [5.962, 1.955, 0.0], [5.926, 9.839, 0.0], [2.766, 2.062, 0.0], [2.847, 5.996, 0.0], [5.844, 5.906, 0.0], [5.802, 4.873, 1.519], [2.89, 7.029, 1.519], [7.328, 10.013, 1.519], [1.364, 1.888, 1.519], [4.192, 3.996, 1.519], [4.5, 7.906, 1.519], [1.58, 3.888, 1.519], [7.111, 8.013, 1.519], [4.309, 0.045, 1.519], [4.382, 11.857, 1.519], [4.339, 10.824, 3.038], [4.352, 1.078, 3.038], [2.982, 4.062, 3.038], [5.709, 7.839, 3.038], [2.729, 9.947, 3.038], [5.962, 1.955, 3.038], [5.926, 9.839, 3.038], [2.766, 2.062, 3.038], [2.847, 5.996, 3.038], [5.844, 5.906, 3.038], [5.802, 4.873, 4.557], [2.89, 7.029, 4.557], [7.328, 10.013, 4.557], [1.364, 1.888, 4.557], [4.192, 3.996, 4.557], [4.5, 7.906, 4.557], [1.58, 3.888, 4.557], [7.111, 8.013, 4.557], [4.309, 0.045, 4.557], [4.382, 11.857, 4.557], [4.336, 10.824, 6.069], [4.335, 1.076, 6.073], [2.988, 4.077, 6.035], [5.708, 7.824, 6.054], [2.731, 9.934, 6.093], [5.936, 1.973, 6.072], [5.916, 9.833, 6.108], [2.756, 2.075, 6.104], [2.839, 5.999, 6.094], [5.863, 5.894, 6.11], [1.338, 1.888, 7.539], [7.309, 10.019, 7.564], [4.213, 3.995, 7.576], [2.88, 7.03, 7.61], [4.512, 7.863, 7.607], [7.107, 8.023, 7.634], [5.81, 4.898, 7.647], [4.358, 11.874, 7.605], [1.564, 3.87, 7.646], [4.279, 0.046, 7.616], [3.008, 4.043, 9.026], [5.901, 1.937, 9.097], [2.814, 5.953, 9.128], [5.684, 7.83, 9.115], [2.688, 10.023, 9.132], [2.77, 2.04, 9.142], [5.846, 9.888, 9.138], [4.289, 10.876, 9.141], [4.315, 1.016, 9.172], [5.846, 5.874, 9.261], [4.243, 8.006, 10.463], [1.303, 1.872, 10.505], [7.222, 9.987, 10.555], [7.006, 8.117, 10.558], [4.254, 3.925, 10.565], [2.678, 6.982, 10.659], [1.616, 0.035, 10.682], [1.63, 3.747, 10.681], [5.851, 4.785, 10.746], [7.304, 11.87, 10.739], [4.62, 8.838, 11.926], [3.104, 3.853, 12.004], [5.948, 9.987, 12.269], [6.13, 1.677, 12.279], [3.275, 9.982, 12.35], [3.105, 1.974, 12.392], [4.512, 0.633, 12.457], [6.069, 5.189, 12.541], [4.443, 11.69, 12.522], [1.991, 6.056, 12.782], [4.67, 7.603, 13.153], [6.148, 10.318, 14.115], [6.159, 1.888, 14.123], [3.042, 10.246, 14.176], [3.055, 1.866, 14.238], [5.937, 4.657, 14.279], [3.328, 7.51, 14.436], [5.948, 7.541, 14.445], [3.225, 4.59, 14.468], [4.627, 0.239, 14.989], [1.68, -0.005, 15.022], [1.676, 6.092, 15.525], [7.502, 8.953, 15.594], [4.653, 3.058, 15.621], [1.652, 3.17, 15.638], [4.612, 9.167, 15.772], [4.637, 6.019, 15.852], [6.068, 1.506, 16.933], [6.085, 10.646, 16.957], [3.124, 10.636, 16.969], [3.165, 1.535, 16.957], [3.167, 7.583, 17.114], [6.09, 4.57, 17.105], [6.056, 7.589, 17.125], [3.14, 4.562, 17.116], [4.617, 6.058, 18.465], [1.713, 6.102, 18.468], [7.509, 9.115, 18.409], [4.612, 0.111, 18.456], [4.616, 3.017, 18.392], [4.609, 9.151, 18.448], [1.718, 0.129, 18.447], [1.709, 3.013, 18.379], [3.159, 4.568, 19.802], [6.079, 4.556, 19.807], [6.06, 7.59, 19.836], [6.054, 10.555, 19.862], [3.16, 1.597, 19.824], [3.168, 7.597, 19.827], [3.144, 10.551, 19.842], [6.067, 1.598, 19.801], [4.634, 6.048, 21.161], [1.713, 6.073, 21.194], [7.496, 9.018, 21.224], [4.604, 0.141, 21.197], [4.603, 3.122, 21.165], [4.626, 9.039, 21.226], [1.701, 0.137, 21.247], [1.731, 3.117, 21.163]]}, "structure_relaxed_in_r2scan": {"lattice_angstrom": [[5.808, 0.0, 0.0], [2.884, 11.902, 0.0], [-1.029, 4.008, 37.773]], "species": ["Al", "Al", "Al", "Al", "Al", "Al", "Al", "Al", "Ni", "Ni", "Ni", "Ni", "Ni", "Ni", "Ni", "Ni", "Al", "Al", "Al", "Al", "Al", "Al", "Al", "O", "O", "O", "O", "O", "Ga", "O", "O", "Ga", "Al", "O", "Ga", "Ga", "O", "O", "Ga", "O", "O", "O", "Ga", "O", "Ga", "O", "O", "O", "O", "Ga", "Ga", "O", "Ga", "Ga", "Ga", "Ga", "Ga", "O", "O", "O", "O", "O", "O", "Ga", "Ga", "Ga", "Ga", "O", "O", "O", "O", "O", "O", "Ga", "Ga", "Ga", "Ga", "O", "O", "O", "O", "O", "O", "Ga", "Ga", "Ga", "Ga", "O", "O", "O", "O", "O", "O", "Ga", "Ga", "Ga", "Ga", "O", "O", "O", "O", "O", "O", "Ga", "Ga", "Ga", "Ga", "O", "O", "O", "O", "O", "O", "Ga", "Ga", "Ga", "Ga", "O", "O", "O", "O", "O", "O", "Ga", "Ga", "Ga", "Ga", "O", "O", "O", "O", "O", "O", "Ga", "Ga", "Ga", "Ga", "O", "O", "O", "O", "O", "O", "Ga", "Ga", "O", "Ga", "O", "O", "Ga", "O", "O", "O", "Ga", "O", "O", "Ga", "O", "O", "O", "Ga", "Ga", "O", "O", "Ga", "Ga", "O", "O", "Ga", "O", "O", "Ga", "O", "Al", "Ga", "O", "O", "O", "O", "Ga", "O", "Ga", "Ga", "O", "Al", "Al", "Al", "Al", "Al", "Al", "Al", "Al", "Ni", "Ni", "Ni", "Ni", "Ni", "Ni", "Ni", "Ni", "Al", "Al", "Al", "Al", "Al", "Al", "Al", "Al", "Ni", "Ni", "Ni", "Ni", "Ni", "Ni", "Ni", "Ni", "Al", "Al", "Al", "Al", "Al", "Al", "Al", "Al", "Ni", "Ni", "Ni", "Ni", "Ni", "Ni", "Ni", "Ni"], "cartesian_positions_angstrom": [[4.174, 9.617, -15.366], [4.153, 6.474, -15.276], [4.232, 3.442, -15.302], [4.166, 0.56, -15.323], [1.299, 0.635, -15.297], [7.014, 9.528, -15.232], [1.241, 3.451, -15.206], [7.046, 6.547, -15.125], [2.84, 8.155, -14.152], [2.815, 4.783, -14.033], [2.766, 11.128, -14.025], [5.572, 11.06, -13.981], [5.591, 4.918, -13.906], [5.404, 8.128, -13.906], [2.835, 1.96, -13.794], [5.545, 1.947, -13.787], [3.831, 6.568, -12.606], [4.2, 0.386, -12.47], [4.188, 3.575, -12.394], [1.334, 0.394, -12.377], [3.982, 9.632, -12.382], [7.013, 7.969, -12.135], [1.409, 4.88, -12.105], [2.092, 6.484, -11.757], [2.384, 9.281, -11.655], [4.402, 10.916, -11.089], [7.122, 11.786, -10.708], [6.174, 8.434, -10.627], [1.158, 2.119, -10.635], [1.466, 3.948, -10.609], [4.193, 3.9, -10.621], [4.53, 5.805, -10.427], [7.211, 9.981, -10.302], [2.66, 2.001, -9.162], [4.246, 1.031, -9.195], [4.299, 10.767, -9.221], [3.056, 5.899, -9.139], [5.86, 1.879, -9.109], [2.858, 3.994, -9.155], [5.844, 6.0, -9.09], [2.676, 9.936, -9.02], [5.955, 9.993, -8.868], [5.853, 7.875, -8.895], [4.321, 11.834, -7.674], [2.948, 6.964, -7.673], [4.289, 0.106, -7.587], [4.163, 3.907, -7.61], [1.531, 3.854, -7.625], [4.505, 7.966, -7.569], [5.747, 4.832, -7.662], [1.298, 1.853, -7.607], [7.189, 8.006, -7.538], [7.343, 10.096, -7.47], [4.366, 10.852, -6.108], [4.333, 1.12, -6.067], [2.977, 4.06, -6.095], [5.721, 7.808, -6.037], [2.759, 9.968, -6.029], [5.957, 1.953, -6.06], [5.939, 9.842, -6.03], [2.73, 2.058, -6.072], [2.858, 5.996, -6.09], [5.826, 5.877, -6.106], [5.802, 4.873, -4.557], [2.89, 7.029, -4.557], [7.328, 10.013, -4.557], [1.364, 1.888, -4.557], [4.192, 3.996, -4.557], [4.5, 7.906, -4.557], [1.58, 3.888, -4.557], [7.111, 8.013, -4.557], [4.309, 0.045, -4.557], [4.382, 11.857, -4.557], [4.339, 10.824, -3.038], [4.352, 1.078, -3.038], [2.982, 4.062, -3.038], [5.709, 7.839, -3.038], [2.729, 9.947, -3.038], [5.962, 1.955, -3.038], [5.926, 9.839, -3.038], [2.766, 2.062, -3.038], [2.847, 5.996, -3.038], [5.844, 5.906, -3.038], [5.802, 4.873, -1.519], [2.89, 7.029, -1.519], [7.328, 10.013, -1.519], [1.364, 1.888, -1.519], [4.192, 3.996, -1.519], [4.5, 7.906, -1.519], [1.58, 3.888, -1.519], [7.111, 8.013, -1.519], [4.309, 0.045, -1.519], [4.382, 11.857, -1.519], [4.339, 10.824, 0.0], [4.352, 1.078, 0.0], [2.982, 4.062, 0.0], [5.709, 7.839, 0.0], [2.729, 9.947, 0.0], [5.962, 1.955, 0.0], [5.926, 9.839, 0.0], [2.766, 2.062, 0.0], [2.847, 5.996, 0.0], [5.844, 5.906, 0.0], [5.802, 4.873, 1.519], [2.89, 7.029, 1.519], [7.328, 10.013, 1.519], [1.364, 1.888, 1.519], [4.192, 3.996, 1.519], [4.5, 7.906, 1.519], [1.58, 3.888, 1.519], [7.111, 8.013, 1.519], [4.309, 0.045, 1.519], [4.382, 11.857, 1.519], [4.339, 10.824, 3.038], [4.352, 1.078, 3.038], [2.982, 4.062, 3.038], [5.709, 7.839, 3.038], [2.729, 9.947, 3.038], [5.962, 1.955, 3.038], [5.926, 9.839, 3.038], [2.766, 2.062, 3.038], [2.847, 5.996, 3.038], [5.844, 5.906, 3.038], [5.802, 4.873, 4.557], [2.89, 7.029, 4.557], [7.328, 10.013, 4.557], [1.364, 1.888, 4.557], [4.192, 3.996, 4.557], [4.5, 7.906, 4.557], [1.58, 3.888, 4.557], [7.111, 8.013, 4.557], [4.309, 0.045, 4.557], [4.382, 11.857, 4.557], [4.338, 10.827, 6.087], [4.345, 1.071, 6.091], [2.988, 4.069, 6.061], [5.72, 7.836, 6.074], [2.726, 9.954, 6.084], [5.955, 1.95, 6.068], [5.924, 9.842, 6.081], [2.763, 2.066, 6.074], [2.849, 5.998, 6.078], [5.861, 5.897, 6.094], [1.351, 1.88, 7.573], [7.321, 10.025, 7.605], [4.221, 3.995, 7.563], [2.897, 7.031, 7.608], [4.528, 7.864, 7.593], [7.122, 8.024, 7.593], [5.818, 4.9, 7.644], [4.375, 11.869, 7.606], [1.578, 3.871, 7.605], [4.296, 0.05, 7.619], [3.018, 4.031, 9.044], [5.929, 1.932, 9.105], [2.833, 5.944, 9.089], [5.704, 7.844, 9.127], [2.726, 10.031, 9.126], [2.781, 2.029, 9.111], [5.894, 9.891, 9.125], [4.335, 10.884, 9.166], [4.338, 1.01, 9.196], [5.86, 5.876, 9.23], [4.266, 7.976, 10.432], [1.311, 1.901, 10.573], [7.337, 9.96, 10.645], [7.058, 8.103, 10.501], [4.271, 3.932, 10.542], [2.7, 6.924, 10.664], [1.581, 0.048, 10.691], [1.663, 3.787, 10.609], [5.872, 4.781, 10.725], [7.302, 11.859, 10.732], [4.571, 8.832, 11.901], [3.144, 3.858, 12.022], [5.906, 9.971, 12.226], [6.042, 1.859, 12.213], [3.158, 9.909, 12.236], [3.027, 1.948, 12.288], [4.529, 0.679, 12.438], [6.065, 5.176, 12.509], [4.517, 11.66, 12.523], [1.96, 6.065, 12.795], [4.632, 7.613, 13.133], [6.131, 10.288, 14.118], [6.143, 1.898, 14.077], [2.974, 10.25, 14.103], [3.003, 1.866, 14.182], [5.904, 4.633, 14.258], [3.309, 7.512, 14.426], [5.931, 7.532, 14.411], [3.215, 4.565, 14.451], [4.598, 0.259, 14.872], [1.645, -0.043, 14.928], [1.658, 6.065, 15.448], [7.487, 8.93, 15.554], [4.63, 3.043, 15.6], [1.619, 3.194, 15.588], [4.573, 9.177, 15.72], [4.62, 6.006, 15.796], [6.053, 1.473, 16.823], [6.063, 10.651, 16.872], [3.086, 10.651, 16.864], [3.138, 1.504, 16.854], [3.148, 7.562, 17.055], [6.073, 4.577, 17.041], [6.031, 7.574, 17.057], [3.109, 4.568, 17.055], [4.603, 6.053, 18.4], [1.688, 6.106, 18.423], [7.484, 9.117, 18.32], [4.593, 0.118, 18.371], [4.594, 2.998, 18.311], [4.587, 9.159, 18.368], [1.692, 0.1, 18.362], [1.685, 2.984, 18.291], [3.132, 4.562, 19.712], [6.063, 4.559, 19.721], [6.032, 7.587, 19.758], [6.042, 10.557, 19.771], [3.136, 1.566, 19.732], [3.151, 7.604, 19.745], [3.112, 10.547, 19.753], [6.047, 1.568, 19.702], [4.596, 6.035, 21.074], [1.708, 6.086, 21.115], [7.471, 9.005, 21.133], [4.583, 0.132, 21.113], [4.591, 3.111, 21.048], [4.612, 9.066, 21.141], [1.677, 0.106, 21.148], [1.696, 3.098, 21.039]]}}], "notes_on_the_results": {"notes": ["in cells 1 and 2 one or more of the contact's atoms have at least four O neighbours, as in their oxide, which the mixed layer's thickness can miss; the barrier is that of this reacted interface", "at electron barriers under 0.31 eV the Fermi level is inside r²SCAN's own conduction band, whose electrons may hold the barrier up", "the search could add or remove atoms at the chemical potentials given, as if from a reservoir, and the interface energy includes what that gained; had the two crystals been their only source, with pure elements left over, the same cells would give 1.29 J/m², or less if those elements reacted in turn", "the valence edge is the highest level on the k-mesh, without spin–orbit coupling, so the gap and the hole barrier may be a little over this method's converged values"]}, "run_times": ["structure search with the learned potential PET-MAD, 2 runs (232 to 235 atoms): 896 to 967 s each on 16 vCPUs (AMD EPYC).", "r²SCAN relaxation, 2 runs (232 to 235 atoms): 389 to 508 s each on 16 vCPUs (AMD EPYC).", "r²SCAN single point (235 atoms): 1,179 s on 16 vCPUs (AMD EPYC).", "r²SCAN single point (232 atoms): 348 s on 16 vCPUs (AMD EPYC)."]}